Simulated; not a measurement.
{"property": "formation energy and charge levels of a defect in a 2D semiconductor or insulator", "host": "monolayer antimonene (buckled honeycomb)", "formula": "Sb", "defect": "the atoms of CH on a site of Sb", "symbol": "CH_Sb", "series": ["Groups on a site of Sb, in monolayer antimonene, with what is put in changing", "Monolayers with CH on the site of an atom, with the host changing"], "method": "Plane-wave PAW DFT in our DFT code, on a free-standing monolayer that repeats only in its plane, with no symmetry and no vibrations. r²SCAN+rVV10 made 82 rough relaxations in a cell of 24 sites at one k-point, from different sites, remade bonds, random moves and net spins, and from the lowest neutral shapes among 120 relaxations in a learned potential. The search had no starts from the learned potential PET-MAD. In 3,051 other cases its starts gave a neutral form over 0.1 eV (4% of a typical gap) below the other first starts' in 1.0%, and such a form of another defect in 2.4%. That test covered only neutral states. r²SCAN+rVV10 relaxed the lowest few at each charge in the main cell of 72 sites at Γ, and HSE06, which has no dispersion here, relaxed the lowest few of those, and each charge's shape at the next. r²SCAN+rVV10 also tried HSE06's lowest. rev-vdW-DF2 relaxed only r²SCAN+rVV10's lowest, or failing that HSE06's. Each of these three functionals has its own lattice, which is held. Forces were brought under 0.025 eV/Å. The charges from −2 to +2 were tried. The screened hybrid is a single point on HSE06's structure. It is r²SCAN with a share of exact exchange that follows the sheet's calculated screening, from 7% at short range to 100% at long range. Spin–orbit coupling is only in the values that name it, which are single points with any moment along the normal. Each listed charge's lowest state in the main cell was tested by our DFT code's search for lower electronic states. A charged cell is corrected to a lone defect by our own form of the dielectric-slab correction (after Komsa and others, Phys. Rev. X 4, 031044), with r²SCAN+rVV10's static polarisabilities and the far atoms' potentials. The large cell has 162 sites.", "lab_check_and_known_error": "This kind missed its lab check for levels, sites and ionisation energies, and passed it for the type of doping. The levels were measured by tunnelling in Mo and W dichalcogenides on substrates, while these sheets are free, and are themselves uncertain by 0.1 to 0.35 eV. With spin–orbit shifts added, HSE06's one-electron levels missed 21 measured depths by 0.30 eV on average (14% of the gap, against a mark of 10%), mostly by being shallower, and ordered 87% of clearly different pairs rightly. Its charge transition levels missed 12 by 0.29 eV (15%), the screened hybrid's by 0.27 (14%), and both ordered only 55% rightly. HSE06 had the measured type of doping in 24 of 26 cases, and the site, shape or spin in 10 of 14, some of them measured on thicker crystals, and two hosts' ionisation energies missed by 3% on average. Before doubtful measurements were set aside those were 25 of 29, 10 of 15 and, for three hosts, 6%. No formation energy was checked against a measurement. In r²SCAN+rVV10, and mostly in Mo and W dichalcogenides, a cell about twice as large moved formation energies and levels by 0.02 eV on average (under 1% of the mean energy or gap), though a shallow carrier's can move by 0.2. In that functional VASP repeated 49 formation energies to 0.02 eV on average (0.7% of their mean size), and 99 levels to under 0.01 eV (0.3% of the gap). In 59 cases from across this kind, a search with three times the starts found an HSE06 state that was over 0.1 eV lower (4% of a typical gap) at 10 of 195 charges, by up to 0.85 eV, though at none in a Mo or W dichalcogenide.", "definitions": "A defect counts as named while its guests stay near their sites and no other atom leaves its own by most of a bond. Other defects of the same atoms, such as swaps, weren't searched in full. Charge transition levels are thermodynamic, between the lowest shapes and spins found at each charge, and include the weakly screened energy of charging a sheet in vacuum. Of the band gaps, only the screened hybrid's and G₀W₀'s have that energy too, so a level just beyond another method's edge (a negative depth) can be inside a free sheet's gap. The screened hybrid's depths can be a few tenths of an eV too large, as its gap is mostly wider than G₀W₀'s and lacks spin–orbit coupling. A substrate or a dielectric would narrow the gap, and make donors and acceptors shallower. A carrier spreads over the cell if its mean weight on the outer half of the atoms is over 60% of that on all. A charge that is only such a carrier isn't counted, and a method that doesn't hold a charge has no value for its levels. A defect that is positive at mid-gap acts as a donor, and one that is negative as an acceptor, while a neutral one may still be a deep trap. There two charges are given where a level lies within 0.1 eV, and a neutral defect's spread carrier counts as given up. The screening length is 2π times the in-plane polarisability. One-electron levels are Kohn–Sham eigenvalues above that method's valence band, aligned by the far atoms with no charge correction. They're among the ten bands on either side of the last filled one, less those that spread over the cell. Without spin or spin–orbit coupling each holds two electrons. HSE06's solid reservoirs have r²SCAN+rVV10's cells, which are scaled to its own minimum unless they hold layers, chains or molecules. In a limit that is rich in one of the host's elements, the monolayer sets the other's, and no further compound is considered. A method in which the monolayer is unstable against its elements has no such limits. Heights count from the bent sheet, and nearest atoms are in Å from the defect's middle, with z along the normal. Moments are Hirshfeld's. A small v is a vacancy.", "notes": ["At the charge +2, r²SCAN+rVV10 didn't hold a further hole at the defect.", "At the charge +1, r²SCAN+rVV10 didn't hold a further hole at the defect.", "At the charge -1, HSE06 didn't hold a further electron at the defect.", "At the charge -2, HSE06 didn't hold a further electron at the defect."], "host_values": {"lattice_constants_Å": {"HSE06": [4.08], "r²SCAN+rVV10": [4.071], "rev-vdW-DF2": [4.098]}, "bonds_in_HSE06_Å": {"Sb–Sb": [2.85]}, "band_gap_eV": {"HSE06": 1.8, "screened hybrid": 2.53, "r²SCAN+rVV10": 1.5, "rev-vdW-DF2": 1.22, "r²SCAN+rVV10 with spin–orbit coupling": 1.23, "G₀W₀ from r²SCAN, on HSE06's structure": 2.48}, "valence_band_from_the_vacuum_eV": {"HSE06": -5.24, "screened hybrid": -5.63, "r²SCAN+rVV10": -5.07, "rev-vdW-DF2": -4.96, "r²SCAN+rVV10 with spin–orbit coupling": -4.8}, "static_screening_length_in_r²SCAN+rVV10_Å": 31.1}, "formation_energy_when_neutral_eV": {"from graphite, H₂ gas and solid Sb (R-3m)": {"HSE06": 1.74, "r²SCAN+rVV10": 1.6, "rev-vdW-DF2": 1.59, "r²SCAN+rVV10 in the large cell": 1.6}, "with Sb from the monolayer itself": {"HSE06": 1.8, "r²SCAN+rVV10": 1.79, "rev-vdW-DF2": 1.78}}, "charge_with_the_Fermi_level_at_mid_gap": {"HSE06": "0", "screened hybrid": "0", "r²SCAN+rVV10": "0", "rev-vdW-DF2": "0"}, "charges_stable_within_the_gap": {"HSE06": [0], "screened hybrid": [0]}, "charge_transition_levels": [], "agreement_of_the_methods": "HSE06, r²SCAN+rVV10 and rev-vdW-DF2 agree on the sign of the formation energy from the elements, and span 0.15 eV, or 9% of the largest. HSE06, screened hybrid, r²SCAN+rVV10 and rev-vdW-DF2 agree on its charge at mid-gap.", "states": [{"charge": 0, "method": "HSE06", "net_spin_μB": 0, "structure": "One C lies 0.73 Å inwards from a site of Sb, with 1 H at 1.09 Å and 3 Sb at 2.23 Å. One H lies 0.36 Å outwards from a site of Sb, with 1 C at 1.09 Å. Around a taken site of Sb, Sb–Sb has closed from 4.08 to 3.54 Å (×3).", "Bader_charges_e": ["C -1.06", "H +0.05"], "one_electron_levels_in_the_gap_eV": {"HSE06": [], "r²SCAN+rVV10 with spin–orbit coupling": []}, "nearest_atoms": ["C 0.00 0.00 0.02", "H 0.00 0.00 1.11", "Sb 0.00 2.04 -0.87", "Sb -1.77 -1.02 -0.86", "Sb 1.77 -1.02 -0.87", "Sb 1.94 -3.42 0.74", "Sb 3.93 0.03 0.74", "Sb 1.99 3.39 0.74", "Sb -1.94 -3.42 0.74", "Sb -3.93 0.03 0.74", "Sb -1.99 3.39 0.74"]}], "lowest_neutral_shapes_of_the_search": [{"method": "r²SCAN+rVV10, roughly, in the small cell", "above_the_lowest_eV": 0.0, "net_spin_μB": 0, "structure": "One C lies 0.74 Å inwards from a site of Sb, with 1 H at 1.09 Å and 3 Sb at 2.24 Å. One H lies 0.35 Å outwards from a site of Sb, with 1 C at 1.09 Å. Around a taken site of Sb, Sb–Sb has closed from 4.07 to 3.55 Å (×2) and Sb–Sb has closed from 4.07 to 3.57 Å."}, {"method": "r²SCAN+rVV10, roughly, in the small cell", "above_the_lowest_eV": 1.0, "net_spin_μB": 0, "structure": "One C lies 1.71 Å inwards from a site of Sb, with 1 H at 1.11 Å and 3 Sb at 2.24 and 2.28 (×2) Å. One H lies 1.21 Å beyond the sheet's outer plane of atoms, in line with a site of Sb on the sheet's far side along the normal, with 1 C at 1.11 Å."}, {"method": "r²SCAN+rVV10, roughly, in the small cell", "above_the_lowest_eV": 1.4, "net_spin_μB": 0, "structure": "One C lies 0.47 Å from the sheet's middle plane, with 1 H at 1.09 Å and 3 Sb at 2.17 and 2.26 (×2) Å. One H lies 0.60 Å outwards and 0.86 Å sideways from a site of Sb, with 1 C at 1.09 Å. From it, that site's other neighbours are 3 Sb at 2.75, 2.87 and 4.14 Å. Around a taken site of Sb, Sb–Sb has closed from 4.07 to 3.39 Å. Of the host's atoms, these have drawn together: Sb–Sb from 4.07 to 3.02 Å. Of the host's atoms, these have drawn apart: Sb–Sb from 2.86 to 3.69 Å. The sheet bends by 0.2 Å across the cell."}], "run_times": ["r²SCAN+rVV10 single point in our DFT code (24 atoms): 11 s on 4 vCPUs (AMD EPYC).", "r²SCAN+rVV10 rough relaxations of the search, up to eight in turn, in our DFT code, 15 runs (25 atoms): 70 to 813 s each on 4 vCPUs (AMD EPYC 9755).", "relaxations with a learned potential, and not DFT (25 atoms): 4 s on one shared H100.", "r²SCAN+rVV10 single point in our DFT code, 3 runs (72 to 73 atoms): 57 to 104 s each on 16 vCPUs (AMD EPYC, Intel Xeon, Intel Xeon 6975P-C).", "r²SCAN+rVV10 relaxation in our DFT code, 10 runs (73 atoms): 156 to 868 s each on 16 vCPUs (AMD EPYC 9755).", "HSE06 single point in our DFT code (72 atoms): 11 s on one H200.", "HSE06 relaxation in our DFT code, 3 runs (73 atoms): 20 to 29 s each on one H100.", "HSE06 search for a lower electronic state in our DFT code (73 atoms): 49 s on one H100.", "r²SCAN+rVV10 search for a lower electronic state in our DFT code, in which at least one calculation stopped for want of memory (73 atoms): 270 s on 16 vCPUs (AMD EPYC 9755).", "r²SCAN+rVV10 search for a lower electronic state in our DFT code (73 atoms): 13 s on one H100.", "screened hybrid single point in our DFT code (72 atoms): 38 s on one H200.", "screened hybrid single point with a search for a lower electronic state in our DFT code (73 atoms): 63 s on one H100.", "rev-vdW-DF2 single point in our DFT code (72 atoms): 94 s on 16 vCPUs (Intel Xeon).", "rev-vdW-DF2 relaxation with a search for a lower electronic state in our DFT code (73 atoms): 155 s on 16 vCPUs (AMD EPYC 9755).", "r²SCAN+rVV10 spin–orbit single point in our DFT code (72 atoms): 11 s on one H200.", "r²SCAN+rVV10 spin–orbit single point with a search for a lower electronic state in our DFT code (73 atoms): 16 s on one H100.", "r²SCAN+rVV10 single point in our DFT code (162 atoms): 15 s on one H100.", "r²SCAN+rVV10 relaxation in our DFT code (163 atoms): 28 s on one H100."]}